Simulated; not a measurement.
{"formula": "MgTiCu4", "space_group": "P4/mmm", "property": "magnetic ground state among collinear orders", "method": {"name": "r²SCAN", "program": "dft", "known_error": "On metals with no moment on V to Ni or in an f shell in our tests, it told rightly whether a magnet has a net moment or is an antiferromagnet in 4 of 7, gave moments to 7 of 18 that have no magnetic order, and made weak magnets' moments several times too large. Its competing phases and elements may have used any of our builds. Put on one zero, their energies agreed within 0.13 meV per atom in nine of ten, but about one magnetic run in fifty ended in another state."}, "notes": ["The moments are spins alone, and a site's is that within a sphere whose radius is about 0.4 of its atom's shortest bond.", "A label such as Cu1 counts that element's sites, in the structure's order.", "r²SCAN can give a metal moments that are too large, or that the real one lacks, and can choose the wrong order."], "caution": "Some of these results are doubtful; see the notes after them.", "values": {"magnetic_order": "antiferromagnetic", "kind_of_order_is_decided_in_this_method": false, "net_moment_μB_per_formula_unit": 0.0, "site_moments_μB": {"Ti": [0.39, -0.39], "Cu1": [0.03, -0.03]}, "list_of_orders": [{"order": "spins opposed in none of the Ti–Ti pairs at 3.09 Å and half at 8.48 Å", "energy_meV_per_magnetic_atom": -2.2}, {"order": "the ground state's order (spins opposed in none of the Ti–Ti pairs at 3.09 Å and all at 8.48 Å)", "energy_meV_per_magnetic_atom": -2.1}, {"order": "parallel spins", "energy_meV_per_magnetic_atom": 0}, {"order": "spins opposed in 1/4 of the Ti–Ti pairs at 3.09 Å and all at 8.48 Å", "energy_meV_per_magnetic_atom": 10.8}]}, "structure": {"cell": {"a": 3.091, "c": 8.484}, "sites": [["Mg", "1a", 0, 0, 0], ["Ti", "1d", 0.5, 0.5, 0.5], ["Cu", "2g", 0, 0, 0.3314], ["Cu", "2h", 0.5, 0.5, 0.1846]], "relaxed_in": "r²SCAN", "starting_structure": "a calculated one from the Alexandria database"}, "ground_state": {"method": "r²SCAN", "program": "dft", "energy_above_hull_meV_per_atom": 72}, "notes_on_the_results": {"notes": ["By their coarse meshes of k-points, the list's energies can be several meV off.", "The magnetic order is undecided, since the lowest states are too close to rank with confidence. One of them has a net moment of 0.5 μB per formula unit, and the values are for another. Spins are parallel out to 6.91 Å, and opposed in all of the Ti–Ti pairs at 8.48 Å and in none at 8.74 Å. The spins form alternating (001) layers, 8.5 Å apart.", "This is the lowest state found from nine collinear starts. The list's distances and energies, per Ti, are from rougher runs with fewer k-points, on the structure relaxed from parallel spins. With the full k-points, and relaxed only where that promised a gain, this state lies 2.0 meV per Ti below parallel spins. Relaxing this order promised next to no gain, so its structure is the one to which the parallel start relaxed. The order that is lowest in the list ends 1.5 meV per Ti above this one. The list leaves out further states, from +32 up."]}}